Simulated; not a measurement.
{"material": "amorphous Ge₂₁Te₇₉", "nominal_atomic_percent": {"Ge": 21.0, "Te": 79.0}, "how_its_cells_were_made": "A learned potential (a NEP) cooled 6 melts of about 100 atoms (starting temperature 1200 K) at 0.7 K/ps, under 0.3 GPa, and another, PET-MAD, annealed them. VASP, in r²SCAN+rVV10 without spin, then relaxed each glass's atoms and volume at 0 K. The melts were cooled under a load, which was chosen to bring six trial glasses near their measured densities. So fast a quench leaves more disorder than a real glass has, and the composition may really crystallise or unmix.", "cells": 6, "density": {"method": "The volume that VASP's r²SCAN+rVV10 gave after the learned potential's quench.", "known_error": "It was about 4% under the measured density in 32 chalcogenide glasses and films.", "g_per_cm3": 5.49}, "thermal_conductivity": {"method": "Calculated by the harmonic theory of Allen and Feldman, in r²SCAN+rVV10 without spin, by our plane-wave PAW DFT code. That relaxed each cell's atoms again at its volume, to 0.003 eV/Å, and found its force constants by perturbation theory, at 300 eV and Γ. They were interpolated to 4×4×4 wavevectors, with the long-ranged forces of the Born charges. Those forces are left out in cells 1, 3, 4 and 6, where the filled and empty levels at that k-point, which may be a defect's, lie within 0.5 eV, and the levels there are smeared by 0.05 eV. A mode's diffusivity sums its couplings to the others by the heat flux, and we gave that sum's delta function a Gaussian's standard deviation of 0.26 to 0.27 meV, which is four spacings of the lower half of the modes. The modes have Bose–Einstein statistics, and the structure is frozen at every temperature. Anharmonicity, the long free paths of sound waves, any electrons' heat and a film's interfaces are left out.", "known_error": "It usually reads low, and it failed its check on changes. For about 35 chalcogenide glasses and films at room temperature, it gave a median of about 0.75 of the measured value, and 0.6 to 1.15 for eight in ten. Most bulk selenides read about 0.7, as did Ge₂Sb₂Te₅, the best-measured film, while one laboratory's films and two Te-rich glasses mostly read high. It followed the changes among bulk Ge–Ga–Se glasses, but among like tellurides it did worse than assuming none. Other temperatures are unchecked, and many such glasses soften or crystallise below 600 K.", "numerical_tests": "In tests on about ten chalcogenide cells, another k-point moved the value at 300 K by up to 4%, and the recommended 500 eV by about 1% at most. Leaving out the Born charges' forces lowered it by 2 to 6%. VASP's force constants, with our own sum, gave 7% more in one cell. Twice the atoms moved GeSe₂'s by −1 ± 3%.", "cautions": ["Some of these results are doubtful; see the notes after them."], "at_300_k_w_per_m_k": 0.129, "its_standard_error_over_the_cells": 0.002, "by_cell_at_300_k_w_per_m_k": {"1": 0.131, "2": 0.128, "3": 0.14, "4": 0.125, "5": 0.125, "6": 0.124}, "thermal_diffusivity_at_300_k_mm2_per_s": 0.112, "by_temperature_w_per_m_k": {"100 K": 0.122, "150 K": 0.126, "200 K": 0.128, "250 K": 0.128, "300 K": 0.129, "400 K": 0.129, "500 K": 0.129, "600 K": 0.129}, "notes_on_the_results": {"cautions": ["In cells 1, 3 and 6, some interpolated modes away from Γ are imaginary, and are left out.", "Cell 1: It had an imaginary mode of 3.5 cm⁻¹ at Γ, and was pushed along that and relaxed again."]}}, "minimum_thermal_conductivity": {"method": "Cahill and Pohl's formula, for comparison, with the speeds of sound from Voigt's averages of VASP's r²SCAN+rVV10 elastic constants. For those a learned potential proposed how the ions follow a strain.", "known_error": "It reads high. For about 35 chalcogenides, the value at 300 K was a median 1.3 times the measured one, and 1.1 to 2.1 for eight in ten. Such cells' Young's moduli average about 14% under the measured ones, so the speeds are probably a little low.", "longitudinal_and_transverse_speeds_km_per_s": [2.2, 1.19], "at_300_k_w_per_m_k": 0.23, "at_high_temperature_w_per_m_k": 0.24}, "thermodynamics": {"method": "Our harmonic sums over the same r²SCAN+rVV10 modes of our DFT code, at constant volume.", "known_error": "They weren't checked against measurements. They leave out anharmonicity, expansion, the glass transition and the configurational entropy.", "heat_capacity_j_per_g_k": {"100 K": 0.174, "150 K": 0.194, "200 K": 0.202, "250 K": 0.207, "300 K": 0.209, "400 K": 0.212, "500 K": 0.213, "600 K": 0.213}, "vibrational_entropy_at_300_k_j_per_k_and_mole_of_atoms": 48.9, "zero_point_energy_mev_per_atom": 19.0}, "vibrations": {"method": "Our sums over the same harmonic r²SCAN+rVV10 modes and Allen–Feldman diffusivities of our DFT code, with the cells pooled. A participation ratio is 1 where all atoms share a mode's energy equally.", "known_error": "They weren't checked against measurements. In four cells of various glasses, VASP's wavenumbers agreed within about 5 cm⁻¹ (root mean square). So small a cell describes the lowest band poorly, and overstates a localised mode's participation ratio.", "columns": ["per cent of the modes", "their mean diffusivity in mm²/s", "per cent of the conductivity at 300 K", "their mean participation ratio at Γ", "per cent of the infrared intensity at Γ, by the Born charges of cells 2 and 5"], "by_wavenumber_per_cm": {"0 to 20": [4.0, 0.444, 16.1, 0.38, 0.9], "20 to 40": [12.4, 0.251, 28.4, 0.47, 4.9], "40 to 60": [16.3, 0.173, 25.8, 0.46, 11.7], "60 to 80": [16.9, 0.121, 18.5, 0.44, 15.9], "80 to 100": [9.7, 0.067, 5.9, 0.31, 9.4], "100 to 120": [5.0, 0.023, 1.0, 0.12, 11.6], "120 to 140": [7.0, 0.025, 1.5, 0.15, 8.6], "140 to 160": [6.3, 0.017, 1.0, 0.09, 8.8], "160 to 180": [6.3, 0.01, 0.6, 0.07, 5.1], "180 to 200": [3.8, 0.006, 0.2, 0.05, 6.7], "200 to 220": [5.9, 0.012, 0.6, 0.07, 7.4], "220 to 240": [5.4, 0.008, 0.4, 0.06, 7.2], "240 to 260": [0.8, 0.004, 0.0, 0.04, 1.6], "260 to 280": [0.2, 0.001, 0.0, 0.03, 0.2]}}, "run_times": ["r²SCAN+rVV10 relaxation, perturbation theory and Allen–Feldman sums in our DFT code, 4 runs (100 atoms): 2,947 to 8,602 s each on 16 vCPUs (AMD EPYC).", "r²SCAN+rVV10 relaxation, perturbation theory with a field and Allen–Feldman sums in our DFT code, 2 runs (100 atoms): 3,146 to 3,465 s each on 16 vCPUs (AMD EPYC)."]}